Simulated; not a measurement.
{"formula": "In7S10", "space_group": "R32", "property": "relaxed structure and formation energy", "method": {"name": "r²SCAN+rVV10", "program": "dft", "known_error": "On compounds with a large volume per atom in our tests, it missed measured formation enthalpies by 0.06 eV per atom and volumes by 1.7% on average. Its competing phases and elements may have used any of our builds. Put on one zero, their energies agreed within 0.13 meV per atom in nine of ten, but about one magnetic run in fifty ended in another state."}, "notes": ["A learned potential took the relaxation's first steps, and DFT finished it. No distortion of lower symmetry was looked for, except any that an order of spins or orbitals brings, so the crystal may be unstable against one.", "The hull is built from a list of measured and predicted phases of these elements, in the same method. Most of those were relaxed by a learned potential and then loosely by DFT, which in a few left the potential's cell as it was.", "A label such as In1 counts that element's sites, in the structure's order.", "The formation energy is relative to fcc In and orthorhombic S₈.", "Our list of phases has no other structure of this formula, so none was compared.", "The gap in r²SCAN+rVV10 is typically 20 to 30% too narrow, by our tests."], "values": {"formation_energy_eV_per_atom": -0.7, "energy_above_hull_meV_per_atom": 64, "cohesive_energy_eV_per_atom": 3.6, "band_gap_eV": 2.05, "gap_is_direct": false, "least_direct_gap_eV": 2.09, "density_g_per_cm3": 4.18, "volume_Å3_per_atom": 26.3, "magnetic_order": "none", "dimensions_of_bonding": 3, "is_polar": false, "nearest_neighbours_Å": {"In–S": 2.4}, "neighbours": {"In1": "3 S at 2.51 Å and 1 In at 2.73 Å [InS₃, with angles of 107°]", "In2 and In3": "4 S at 2.40 to 2.57 Å [InS₄ tetrahedron, angles 90 to 125°]", "S1 and S5": "3 In at 2.49 to 2.51 Å", "S2 and S3": "2 In at 2.40 to 2.41 Å (99 to 105° apart)", "S4": "3 In (1 at 2.51, 1 at 2.53 and 1 at 2.57 Å)"}, "lowest_mixture_of_other_formulas": [{"formula": "In2S3", "space_group": "I4_1/amd", "share_of_atoms": 0.882, "formation_energy_eV_per_atom": -0.772, "structure_is_from": "the Materials Project"}, {"formula": "InS", "space_group": "Pnnm", "share_of_atoms": 0.118, "formation_energy_eV_per_atom": -0.706, "structure_is_from": "the Materials Project"}], "energy_above_that_mixture_meV_per_atom": 64}, "structure": {"cell": {"a": 13.329, "c": 17.435}, "sites": [["In", "6c", 0, 0, 0.0782], ["In", "18f", -0.0034, 0.5718, 0.7475], ["In", "18f", 0.0937, 0.8954, 0.27], ["S", "6c", 0, 0, 0.3274], ["S", "9d", 0.3963, 0, 0], ["S", "9e", 0.8336, 0, 0.5], ["S", "18f", 0.0342, 0.5759, 0.3948], ["S", "18f", 0.0482, 0.1934, 0.1324]], "relaxed_in": "r²SCAN+rVV10", "before_relaxation": {"source": "a guess, made by putting other elements into another crystal's structure, and relaxing or resizing it with learned potentials", "space_group": "R32", "cell": {"a": 13.705, "c": 17.491}, "sites": [["In", "6c", 0, 0, 0.0781], ["In", "18f", 0.007, 0.5825, 0.7496], ["In", "18f", 0.0831, 0.8877, 0.2746], ["S", "6c", 0, 0, 0.3289], ["S", "9d", 0.4099, 0, 0], ["S", "9e", 0.8203, 0, 0.5], ["S", "18f", 0.0313, 0.5703, 0.3907], ["S", "18f", 0.0557, 0.1887, 0.1365]]}}, "notes_on_the_results": {"notes": ["Through its 3 S, In1 shares corners with 6 In (In–S–In 107 to 108°). Through its 4 S, In2 shares an edge with 1 In, and corners with 5 In (In–S–In 96 to 107°). Through its 4 S, In3 shares corners with 7 In (In–S–In 96 to 108°).", "The relaxed crystal is itself among the listed phases, one built by analogy with a form of In₇Te₁₀.", "No moments survive from a start with parallel spins.", "The band gap is indirect, from the zone-boundary point k = (0.5, 0, 0.5) to Γ. The least direct gap lies at Γ. Here k is in the reciprocal axes of the conventional cell."]}, "run_times": {"relaxation_and_ground_state": ["The learned potential PET-MAD, first guess at the structure, which DFT may not use (34 atoms): 19 s on 4 vCPUs (AMD EPYC).", "r²SCAN+rVV10 single point, 2 runs (34 atoms): 23 s (54 k-points) and 27 s (3×3×3 k-mesh, spin-polarised) on 16 vCPUs (AMD EPYC).", "r²SCAN+rVV10 relaxation (34 atoms, 3×3×3 k-mesh, 6 steps): 36 s on 16 vCPUs (AMD EPYC).", "r²SCAN+rVV10 single point with band energies, 2 runs (34 atoms, 3×3×3 k-mesh): 29 s (bands at 25 k-points) and 29 s (bands at 19 k-points) on 16 vCPUs (AMD EPYC).", "Together these used 40 vCPU-minutes."]}}